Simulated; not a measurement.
{"formula": "AgSn2SbSe4", "space_group": "P2/m", "property": "electric field gradients and quadrupole couplings", "method": {"name": "r²SCAN+rVV10", "program": "dft", "known_error": "In our tests on 74 crystals, 83 quadrupole couplings of various elements lay typically 10% from the measured ones, and within 25% four times in five, though small ones can be far off."}, "notes": ["The gradients are for atoms at rest. Vzz is the tensor's principal value of largest size. A coupling is the size of eQVzz/h, for the isotope's tabulated quadrupole moment Q (Stone, IAEA, INDC(NDS)-0833, 2021). A site's number counts its element's sites in the structure's order.", "Spin–orbit coupling is left out, which can move the gradients at and beside Sn and Sb. In our tests it moved some heavy elements' by next to nothing, and Bi's in Bi₂Se₃ by over half.", "The remaining notes are on the crystal's structure and ground state.", "r²SCAN+rVV10 puts Cu's and Ag's filled d levels too high, so such a compound's gap is typically 0.6 to 1.1 eV too narrow, and can close."], "caution": "Some of these results are doubtful; see the notes after them.", "structure": {"cell": {"a": 7.079, "b": 4.188, "c": 7.126, "beta": 109.4}, "sites": [["Ag", "1a", 0, 0, 0], ["Sn", "1e", 0.5, 0.5, 0], ["Sn", "1g", 0.5, 0, 0.5], ["Sb", "1f", 0, 0.5, 0.5], ["Se", "2m", 0.2392, 0, 0.7535], ["Se", "2n", 0.2393, 0.5, 0.2441]], "relaxed_in": "r²SCAN+rVV10", "starting_structure": "a calculated one from the Alexandria database"}, "values": {"sites": {"Ag": {"Vzz_1e21_V_per_m2": 0.53, "asymmetry": 0.04}, "Sn1": {"Vzz_1e21_V_per_m2": -1.65, "asymmetry": 0.22}, "Sn2": {"Vzz_1e21_V_per_m2": 1.87, "asymmetry": 0.28}, "Sb": {"Vzz_1e21_V_per_m2": -2.84, "asymmetry": 0.67, "Vzz_axis": "along a", "isotope": "121Sb", "quadrupole_coupling_size_MHz": 37.2, "highest_NQR_line_MHz": 10.4}, "Se1": {"Vzz_1e21_V_per_m2": -11.1, "asymmetry": 0.17}, "Se2": {"Vzz_1e21_V_per_m2": 12.1, "asymmetry": 0.05}}}, "ground_state": {"method": "r²SCAN+rVV10", "program": "dft", "energy_above_hull_meV_per_atom": 51, "magnetic_order": "none"}, "notes_on_the_results": {"notes": ["At Sb, a coarser mesh of k-points changes the gradient by 11%.", "By Löwdin's projections, Sb's p orbital along the axis of Vzz holds 0.86 electrons, and the two across it 0.84 each on average. These counts move charge from anions to cations, so they compare only between sites with like neighbours, and to about 0.03 electron. In our tests an imbalance of under 0.2 electron followed the gradient poorly.", "At Ag, Sn1, Sn2, Se1 and Se2, a coarser mesh of k-points may change the gradient by up to a quarter, or by 0.04 × 10²¹ V/m² where it is small."]}, "run_times": {"this_property": ["r²SCAN+rVV10 single point with electric field gradients, 2 runs (8 atoms): 23 s (972 k-points) and 33 s (1,920 k-points) on 16 vCPUs (AMD EPYC).", "r²SCAN+rVV10 single point (8 atoms, 420 k-points): 20 s on 16 vCPUs (AMD EPYC).", "Together these used 20 vCPU-minutes."]}}